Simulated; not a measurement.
{"formula": "Tl3Er3US8", "space_group": "R-3m", "property": "magnetic ground state among collinear orders", "method": {"name": "r²SCAN+rVV10", "program": "our DFT code", "known_error": "On compounds of Ce, Yb and the actinides in our tests, it told rightly whether a magnet has a net moment or is an antiferromagnet in 29 of 41, and gave moments to 30 of 43 that have no magnetic order. Its competing phases and elements may have used any of our builds. Put on one zero, their energies agreed within 0.13 meV per atom in nine of ten, but about one magnetic run in fifty ended in another state."}, "notes": ["The moments are spins alone, and a site's is that within a sphere whose radius is about 0.4 of its atom's shortest bond.", "Er is calculated as trivalent, with its 4f electrons held in the core, so their moment and levels are left out. Its PAW file is pslibrary's, regenerated with an added f projector that was set by agreement with VASP.", "A partly filled 5f shell has several states in r²SCAN, and a calculation can end in one that is up to 0.1 eV per atom above the lowest, with another gap and another ranking of the magnetic orders.", "The moments on uranium are the spins alone, without the orbital moment, which opposes the spin and is usually as large or larger. The real moments on uranium, and their order, may be quite different, or they may vanish.", "r²SCAN puts the filled 5f levels of uranium too high and the empty ones too low, so the real gap may be much wider than r²SCAN's. The ground state leaves out spin–orbit coupling, which may narrow or close its gap."], "caution": "Some of these results are doubtful; see the notes after them.", "values": {"magnetic_order_without_4f_moments": "ferromagnetic", "kind_of_order_is_decided_in_this_method": false, "net_moment_without_4f_moments_μB_per_formula_unit": 2.0, "magnetisation_without_4f_moments_T": 0.058, "site_moments_without_4f_moments_μB": {"U": 1.89}, "list_of_orders": [{"order": "spins opposed in none of the U–U pairs at 7.89 Å, none at 7.92 Å and all at 8.75 Å", "energy_meV_per_magnetic_atom": -0.4}, {"order": "parallel spins", "energy_meV_per_magnetic_atom": 0}, {"order": "spins opposed in all of the U–U pairs at 7.89 Å, half at 7.92 Å and half at 8.75 Å", "energy_meV_per_magnetic_atom": 0.7}, {"order": "spins opposed in none of the U–U pairs at 7.89 Å, all at 7.92 Å and none at 8.75 Å", "energy_meV_per_magnetic_atom": 1.4}]}, "structure": {"cell": {"a": 7.909, "c": 22.406}, "sites": [["Tl", "9d", 0.5, 0, 0.5], ["Er", "9e", 0.5, 0, 0], ["U", "3a", 0, 0, 0], ["S", "6c", 0, 0, 0.2679], ["S", "18h", 0.1667, 0.8333, 0.0655]], "relaxed_in": "r²SCAN+rVV10", "starting_structure": "a calculated one from the Alexandria database"}, "ground_state": {"method": "r²SCAN+rVV10", "program": "our DFT code", "energy_above_hull_meV_per_atom": null}, "notes_on_the_results": {"notes": ["By their coarse meshes of k-points, the list's energies can be several meV off.", "The magnetic order is undecided, since the lowest states are too close to rank with confidence. One of them has opposed spins and no net moment, and the values are for another.", "No state is clearly lower than this one, of those found from six collinear starts. The list's distances and energies, per U, are from rougher runs with fewer k-points, on the structure relaxed from parallel spins. With the full k-points, and relaxed only where that promised a gain, the best other state lies 0.1 meV per U lower. That is so slight that parallel spins are shown by convention. The gap depends on the order: in r²SCAN+rVV10 and on the same k-points, another state, with opposed spins and no net moment, has a gap that is 0.06 eV wider. In the rougher runs, an opposed order at +0.7 meV per U has a gap in r²SCAN+rVV10 that is 0.15 eV wider than parallel spins'. The list leaves out further states.", "An order of the f orbitals strains the crystal by up to 0.3%, which is averaged out in the structure that is given.", "The f electrons can settle in several states here, and a plain start needn't reach the lowest. So after a first relaxation and search of the magnetic orders, our DFT code searched for it, on coarse settings and with no symmetry imposed. The r²SCAN+rVV10 structure and order were then found again, starting from that search's orbitals, which have less symmetry than the structure that is given, as the final ones may. A lower state may still exist, as in a larger cell. The starts and orders that this record tells of are the second search's. Each search of the orbitals was also tried with a negligible U, of 10⁻⁶ eV, which can change where it ends. The crystal isn't compared with competing phases, since their orbitals weren't searched in that way. The ground state wasn't run with spin–orbit coupling."]}}